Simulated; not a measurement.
{"formula": "WMoTe2Se2", "space_group": "P3m1", "property": "orbital make-up of the electronic states", "method": {"name": "r²SCAN+rVV10, with Löwdin's projections of the states", "program": "our DFT code", "known_error": "In our tests on 61 crystals, our DFT code and VASP agreed within 0.05 eV on a centre and 1 point on a share nine times in ten, but another choice of orbitals often changes a share by 10 to 60% of itself, and typically moves a centre by 0.1 eV, or by 0.3 for an early metal's d and 0.7 for a metal's p."}, "notes": ["Our DFT code projects the states on free atoms' orbitals, made orthogonal by Löwdin's method, and our own script averages over energy, so counts and shares are approximate.", "A shell's centre is the mean energy of the middle 80% of its filled states, over all its element's atoms, and its marks are the means around their 10% and 90% points. Its count includes its share of the bonds, so a formally empty shell has one too.", "Energies are from the valence-band top, and states are counted down to −17 eV. A shell may have gaps between its marks, so its centre is a mean and needn't be a level. Weight in a distant band can pull a mark far out, and the centre too.", "The shares of the highest filled and the lowest empty state are means over any states that are degenerate with them. Those within 0.3 eV can differ, since a flatter band nearby can outweigh that state.", "The rest of the states lies in shells that aren't named, such as most elements' outer s, or in no orbital, as between the atoms. Most metals' empty p shells aren't projected on, so their neighbours' counts and shares take in part of that weight.", "These states are calculated without spin–orbit coupling, which would split Se 4p, Te 5p and W 5d, and could mix or swap the make-up of the band edges.", "The remaining notes are on the crystal's structure and ground state.", "The ground state's two gaps alone don't show whether spin–orbit coupling has inverted the bands.", "With spin–orbit coupling a gap in r²SCAN+rVV10 is usually too narrow, unless the bands are inverted, so it needn't be nearer the real one than the gap without."], "caution": "The crystal's structure or ground state is in some doubt; see the notes after the results.", "values": {"filled_shells": {"W 5d": {"electrons_per_atom": 5.1, "centre_eV": -2.9, "lower_mark_eV": -7.3, "upper_mark_eV": -0.7}, "Mo 4d": {"electrons_per_atom": 5.3, "centre_eV": -2.81, "lower_mark_eV": -6.9, "upper_mark_eV": -0.8}, "Te 5s": {"electrons_per_atom": 1.8, "centre_eV": -11.38, "lower_mark_eV": -12.9, "upper_mark_eV": -6.3}, "Te 5p": {"electrons_per_atom": 4.1, "centre_eV": -3.27, "lower_mark_eV": -5.8, "upper_mark_eV": -0.9}, "Se 4p": {"electrons_per_atom": 4.2, "centre_eV": -3.9, "lower_mark_eV": -6.0, "upper_mark_eV": -1.9}}, "shares_within_0.3_eV_of_the_valence_band_top_percent": {"Te 5p": 37, "W 5d": 29, "Mo 4d": 27, "Se 4p": 2, "the rest": 5}, "shares_within_0.3_eV_of_the_conduction_band_bottom_percent": {"Mo 4d": 79, "Se 4p": 11, "W 5d": 4, "the rest": 6}, "shares_of_the_highest_filled_state_percent": {"W 5d": 66, "Te 5p": 16, "Mo 4d": 13, "the rest": 4}, "shares_of_the_lowest_empty_state_percent": {"Mo 4d": 83, "Se 4p": 10, "the rest": 7}}, "structure": {"cell": {"a": 3.415, "c": 27.367}, "sites": [["W", "1a", 0, 0, 0], ["W", "1a", 0, 0, 0.4855], ["Mo", "1b", "1/3", "2/3", 0.2361], ["Mo", "1b", "1/3", "2/3", 0.7497], ["Te", "1a", 0, 0, 0.6823], ["Te", "1a", 0, 0, 0.817], ["Te", "1b", "1/3", "2/3", 0.4179], ["Te", "1b", "1/3", "2/3", 0.5531], ["Se", "1a", 0, 0, 0.1769], ["Se", "1a", 0, 0, 0.2954], ["Se", "1b", "1/3", "2/3", 0.0594], ["Se", "1b", "1/3", "2/3", 0.9406]], "relaxed_in": "r²SCAN+rVV10", "starting_structure": "a calculated one from the Alexandria database"}, "ground_state": {"method": "r²SCAN+rVV10", "program": "our DFT code", "energy_above_hull_meV_per_atom": 53, "magnetic_order": "none"}, "notes_on_the_results": {"notes": ["The remaining notes are on the crystal's structure and ground state.", "Another structure of this formula, one from the Materials Project in space group P-3m1, lies 19 meV per atom below the crystal.", "In r²SCAN+rVV10, a gap as narrow as this crystal's is often half the real one, or less."]}, "run_times": {"this_property": ["Our DFT code, r²SCAN+rVV10 single point with density of states (12 atoms, 300 k-points, 1,083-point k-mesh for the density of states): 51 s on 16 vCPUs (AMD EPYC)."]}}